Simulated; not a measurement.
{"formula": "Ta2NbMo2", "space_group": "C2/m", "property": "orbital make-up of the electronic states", "method": {"name": "r²SCAN, with Löwdin's projections of the states", "program": "our DFT code", "known_error": "In our tests on 61 crystals, our DFT code and VASP agreed within 0.05 eV on a centre and 1 point on a share nine times in ten, but another choice of orbitals often changes a share by 10 to 60% of itself, and typically moves a centre by 0.1 eV, or by 0.3 for an early metal's d and 0.7 for a metal's p."}, "notes": ["Our DFT code projects the states on free atoms' orbitals, made orthogonal by Löwdin's method, and our own script averages over energy, so counts and shares are approximate.", "A shell's centre is the mean energy of the middle 80% of its filled states, over all its element's atoms, and its marks are the means around their 10% and 90% points. Its count includes its share of the bonds, so a formally empty shell has one too.", "Energies are from the Fermi level, and states are counted down to −17 eV. A shell may have gaps between its marks, so its centre is a mean and needn't be a level. Weight in a distant band can pull a mark far out, and the centre too.", "Densities of states are of both spins, and are converged to about 5%, except beside narrow peaks and in dips. Those at the Fermi level are averaged over about 0.1 eV, so beside a steep edge they take in its tail.", "The rest of the states lies in shells that aren't named, such as most elements' outer s, or in no orbital, as between the atoms. Most metals' empty p shells aren't projected on, so their neighbours' counts and shares take in part of that weight.", "These states are calculated without spin–orbit coupling, which would split Ta 5d."], "structure": {"cell": {"a": 9.786, "b": 4.509, "c": 8.059, "beta": 107.38}, "sites": [["Ta", "4i", 0.0526, 0, 0.3487], ["Ta", "4i", 0.1523, 0, 0.0415], ["Nb", "4i", 0.2526, 0, 0.7393], ["Mo", "4i", 0.3527, 0, 0.4461], ["Mo", "4i", 0.4498, 0, 0.1499]], "relaxed_in": "r²SCAN", "starting_structure": "a calculated one from the Alexandria database"}, "values": {"filled_shells": {"Ta 5d": {"electrons_per_atom": 3.9, "centre_eV": -2.06, "lower_mark_eV": -3.9, "upper_mark_eV": -0.5}, "Nb 4d": {"electrons_per_atom": 4.2, "centre_eV": -2.06, "lower_mark_eV": -4.0, "upper_mark_eV": -0.5}, "Mo 4d": {"electrons_per_atom": 5.3, "centre_eV": -2.1, "lower_mark_eV": -3.9, "upper_mark_eV": -0.7}}, "states_at_the_fermi_level_per_eV_per_atom": 0.74, "mean_states_per_eV_per_atom_in_ranges_from_the_fermi_level": {"−1.5 to 0 eV": 1.19, "−0.3 to 0 eV": 0.83, "0 to 0.3 eV": 0.62, "0 to 1.5 eV": 0.51}, "shares_at_the_fermi_level_percent": {"Ta 5d": 40, "Mo 4d": 23, "Nb 4d": 19, "the rest": 18}, "states_at_the_fermi_level_per_eV_per_atom_of_its_element": {"Ta 5d": 0.75, "Nb 4d": 0.69, "Mo 4d": 0.42}}, "ground_state": {"method": "r²SCAN", "program": "our DFT code", "energy_above_hull_meV_per_atom": 29, "magnetic_order": "none"}, "notes_on_the_results": {"notes": ["Within 1.5 eV of the Fermi level the density of states, per eV and atom and averaged over about 0.1 eV, is highest (1.58) at −0.90 eV. It stays above half of that from −2.38 to −0.08 eV, which reaches beyond those 1.5 eV. Within 1.5 eV of the Fermi level it is lowest (0.42) at +0.80 eV."]}, "run_times": {"this_property": ["Our DFT code, r²SCAN single point with density of states (10 atoms, 405 k-points, 2,304-point k-mesh for the density of states): 50 s on 16 vCPUs (AMD EPYC)."]}}